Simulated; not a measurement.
{"formula": "Sr4YSe5", "space_group": "I4/m", "property": "relaxed structure and formation energy", "method": {"name": "r²SCAN+rVV10", "program": "dft"}, "notes": ["A learned potential took the relaxation's first steps, and DFT finished it. No distortion of lower symmetry was looked for, except any that an order of spins or orbitals brings, so the crystal may be unstable against one.", "The hull is built from a list of measured and predicted phases of these elements, in the same method. Most of those were relaxed by a learned potential and then loosely by DFT, which in a few left the potential's cell as it was.", "In our tests the cohesive energies of 22 transition metals missed by 0.4 eV per atom on average, and a compound carries its elements' errors in proportion.", "The states at the Fermi level are averaged over about 0.1 eV.", "A label such as Se1 counts that element's sites, in the structure's order.", "The formation energy is relative to fcc Sr (ferromagnetic in r²SCAN+rVV10, unlike the real metal; the moments lower that metal by about 8 meV per Sr atom), hcp Y (ferromagnetic in r²SCAN+rVV10, unlike the real metal; the moments lower that metal by about 40 meV per Y atom) and trigonal Se.", "Our list of phases has no other structure of this formula, so none was compared."], "values": {"formation_energy_eV_per_atom": -2.283, "energy_above_hull_meV_per_atom": 36, "cohesive_energy_eV_per_atom": 4.85, "band_gap_eV": 0.0, "states_at_fermi_level_per_eV_per_atom": 0.26, "unenhanced_sommerfeld_coefficient_mJ_per_K2_per_mol_of_atoms": 0.61, "density_g_per_cm3": 4.85, "volume_Å3_per_atom": 28.57, "magnetic_order": "none", "dimensions_of_bonding": 3, "is_polar": false, "nearest_neighbours_Å": {"Y–Se": 2.92, "Sr–Se": 3.05}, "neighbours": {"Sr": "6 Se at 3.05 to 3.16 Å [SrSe₆ octahedron, angles 84 to 93°]", "Y": "6 Se (4 at 2.92 and 2 at 3.06 Å) [YSe₆ octahedron]", "Se1": "4 Sr at 3.05 Å and 2 Y at 3.06 Å", "Se2": "1 Y at 2.92 Å and 5 Sr at 3.06 to 3.16 Å"}, "lowest_mixture_of_other_formulas": [{"formula": "SrSe", "space_group": "Fm-3m", "share_of_atoms": 0.8, "formation_energy_eV_per_atom": -2.388, "structure_is_from": "the Materials Project"}, {"formula": "YSe", "space_group": "Fm-3m", "share_of_atoms": 0.2, "formation_energy_eV_per_atom": -2.041, "structure_is_from": "the Materials Project"}], "energy_above_that_mixture_meV_per_atom": 36}, "structure": {"cell": {"a": 9.666, "c": 6.117}, "sites": [["Sr", "8h", 0.1997, 0.4036, 0], ["Y", "2a", 0, 0, 0], ["Se", "2b", 0, 0, 0.5], ["Se", "8h", 0.0959, 0.7132, 0]], "relaxed_in": "r²SCAN+rVV10", "before_relaxation": {"source": "a calculated one from the Alexandria database", "space_group": "I4/m", "cell": {"a": 9.75, "c": 6.172}, "sites": [["Sr", "8h", 0.1999, 0.4034, 0], ["Y", "2a", 0, 0, 0], ["Se", "2b", 0, 0, 0.5], ["Se", "8h", 0.0955, 0.7137, 0]]}}, "notes_on_the_results": {"notes": ["Through its 6 Se, Sr shares edges with 9 Sr and 3 Y, and corners with 5 Sr (Sr–Se–Sr 174 to 180°) and 1 Y. Through its 6 Se, Y shares edges with 12 Sr, and corners with 4 Sr and 2 Y (Y–Se–Y 180°).", "No lower state came from starting with parallel or opposed spins."], "on_the_method": {"known_error": "On compounds with a large volume per atom in our tests, it missed measured formation enthalpies by 0.06 eV per atom and volumes by 1.7% on average. Its competing phases and elements may have used any of our builds. Put on one zero, their energies agreed within 0.13 meV per atom in nine of ten, but about one magnetic run in fifty ended in another state."}}, "run_times": {"relaxation_and_ground_state": ["The learned potential PET-MAD, first guess at the structure, which DFT may not use (10 atoms): 9 s on 4 vCPUs (Intel Xeon).", "r²SCAN+rVV10 single point, 7 runs (10 atoms): from 10 s (108 k-points, light settings) to 15 s (192 k-points, light settings) on 4 vCPUs (AMD EPYC), summing to 95 s.", "r²SCAN+rVV10 single point, 4 runs: from 8 s (20 atoms, 54 k-points, spin-polarised, light settings) to 23 s (20 atoms, 96 k-points, spin-polarised, light settings) on 16 vCPUs, summing to 57 s.", "r²SCAN+rVV10 relaxation (10 atoms, 160 k-points, 5 steps): 10 s on 16 vCPUs (AMD EPYC).", "r²SCAN+rVV10 single point with band energies (10 atoms, 160 k-points, bands at 112 k-points): 12 s on 16 vCPUs (AMD EPYC).", "Together these used 28 vCPU-minutes."]}}